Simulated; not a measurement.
{"formula": "YCoZn", "space_group": "Amm2", "property": "plasma frequency and Fermi velocity", "method": {"name": "r²SCAN", "program": "The DFT code and BoltzTraP2 26.3.1", "known_error": "In our tests on 28 metals, its plasma frequencies missed the measured ones by 13% in the median and were mostly too high, most of all in the magnets Fe and FeSn, at 1.7 and 2.6 times the measured."}, "notes": ["BoltzTraP2 interpolated the bands from 555 irreducible k-points. The sums over the Fermi surface are at 300 K, without spin–orbit coupling. The plasma frequency is Drude's, unscreened. All electrons are taken to have one mean free path λ, which isn't calculated. Correlations that make electrons heavier are left out.", "These are the figures of the magnetic order that is given, and can change much with that order.", "The remaining notes are on the crystal's structure and ground state.", "r²SCAN puts the magnetic metals Cr, Fe and Co too low in energy beside many of their compounds, so one that has been made can seem unstable, most of all where that element is among its competing phases.", "r²SCAN can give a metal moments that are too large, or that the real one lacks, and can choose the wrong order."], "caution": "The crystal's structure or ground state is in some doubt; see the notes after the results.", "values": {"plasma_frequency_eV": 2.45, "rms_fermi_velocity_1e5_m_per_s": 2.49, "resistivity_times_mean_free_path_1e-16_ohm_m2": 22.9, "lowest_plasma_frequency_eV": 2.13, "highest_plasma_frequency_eV": 2.85, "resistivity_times_mean_free_path_along_best_axis_1e-16_ohm_m2": 17.7, "resistivity_times_mean_free_path_along_worst_axis_1e-16_ohm_m2": 27.4, "spin_polarisation_of_current_percent": -10}, "structure": {"cell": {"a": 3.749, "b": 12.241, "c": 7.086}, "sites": [["Y", "2a", 0, 0, 0], ["Y", "4d", 0, 0.2132, 0.4037], ["Co", "2a", 0, 0, 0.6001], ["Co", "4e", 0.5, 0.1587, 0.1165], ["Zn", "2b", 0.5, 0, 0.3596], ["Zn", "4e", 0.5, 0.1226, 0.7162]], "relaxed_in": "r²SCAN", "starting_structure": "a calculated one from the Open Quantum Materials Database"}, "ground_state": {"method": "r²SCAN", "program": "dft", "energy_above_hull_meV_per_atom": 146, "magnetic_order": "ferrimagnetic", "kind_of_order_is_decided_in_this_method": false}, "notes_on_the_results": {"notes": ["The plasma frequency is 2.85 eV along a, 2.31 along b and 2.13 along c, with a root mean square of 2.45.", "The resistivity times λ is 17.7 × 10⁻¹⁶ Ω m² along a, 26.2 along b and 27.4 along c, with a harmonic mean of 22.9.", "The mean plasma frequency is 1.64 eV for the majority spin and 1.82 eV for the minority spin, which add in squares. In these sums the two spins have 0.28 and 0.39 states per eV and atom, with root-mean-square velocities of 2.59 and 2.42 × 10⁵ m/s. With one relaxation time, the current's spin polarisation is 10%, in favour of the minority spin.", "The remaining notes are on the crystal's structure and ground state.", "The crystal's relaxation began in space group P-62m with 9 atoms in the primitive cell, and didn't keep that symmetry.", "Another structure of this formula, one built by analogy with a form of YRhZn, in space group Pnma, lies 17 meV per atom below the crystal."]}, "run_times": {"this_property": ["r²SCAN single point with band energies, 5 runs (9 atoms, 540 k-points, spin-polarised): from 53 s (bands at 92 k-points) to 1.7 min (bands at 320 k-points) on 16 vCPUs (Intel Xeon), summing to 6.1 min.", "BoltzTraP2, band interpolation and Boltzmann transport, 3 runs (9 atoms, 13 bands): from 7 s (92 irreducible k-points) to 8 s (210 irreducible k-points) on 4 vCPUs (AMD EPYC), summing to 22 s.", "Together these used 99 vCPU-minutes."]}}